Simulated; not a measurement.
{"material": "amorphous N₅₅Si₄₅ at 2.805 g/cm³", "nominal_atomic_percent": {"N": 55.0, "Si": 45.0}, "how_its_cells_were_made": "Learned potentials (NEPs) cooled 6 melts of about 100 atoms (starting temperature 4600 to 5300 K) at 9.3 to 35 K/ps, at the stated density. Of several coolings of each, the amorphous one of lowest energy was annealed by the learned potential PET-MAD. The amorphous ones were 2 from NEP89 and 3 from the NEP fitted to PBEsol. VASP, in r²SCAN+rVV10 without spin, then relaxed each glass's atoms at 0 K. Springs hindered gas molecules from forming while it was hot. The density is an input. So fast a quench leaves far more dangling bonds than a real film has, and the composition may really crystallise or unmix.", "remarks": ["Some of these results are doubtful; see the notes after them."], "cells": 5, "density": {"method": "It's an input.", "g_per_cm3": 2.8}, "pressure": {"method": "The static pressure at that density, in r²SCAN+rVV10 by our DFT code.", "known_error": "It was within 1.5 GPa of VASP's in 19 films. It depends on the quench, and isn't a prediction of a deposited film's stress.", "gpa": -8.6}, "thermal_conductivity": {"method": "Calculated by the harmonic theory of Allen and Feldman, in r²SCAN+rVV10 without spin, by our plane-wave PAW DFT code. That relaxed each cell's atoms again at its volume, to 0.003 eV/Å, and found its force constants by perturbation theory, at 500 eV and the k-point (¼, ¼, ¼). They were interpolated to 4×4×4 wavevectors, with the long-ranged forces of the Born charges. A mode's diffusivity sums its couplings to the others by the heat flux, and we gave that sum's delta function a Gaussian's standard deviation of 1.7 to 1.8 meV, which is four spacings of the lower half of the modes. The modes have Bose–Einstein statistics, and the structure is frozen at every temperature. Anharmonicity, the long free paths of sound waves, any electrons' heat and a film's interfaces are left out.", "known_error": "It failed its check, and can read far too low. For 17 films of silicon nitride, silicon and carbon at room temperature, it gave a median 0.7 of the measured value, and 0.4 to 1.0 for eight in ten. It told them apart no better than one constant does. Hydrogenated silicon came out at a third of the measured value, and a bulk diamond-like carbon at under a tenth. Three carbon films read 0.8 to 1.5 at room temperature, and 0.4 to 0.9 at 100 K.", "numerical_tests": "In tests on ten networks' cells, more k-points moved the value at 300 K by 1% or less, and the Born charges' forces by up to 3%. Twice the atoms raised silicon's by 11%. VASP's force constants, with our own sum, agreed within about 1% in one cell.", "cautions": ["Some of these results are doubtful; see the notes after them."], "at_300_k_w_per_m_k": 1.41, "its_standard_error_over_the_cells": 0.02, "by_cell_at_300_k_w_per_m_k": {"1": 1.45, "2": 1.4, "3": 1.38, "4": 1.38, "5": 1.46}, "thermal_diffusivity_at_300_k_mm2_per_s": 0.711, "by_temperature_w_per_m_k": {"100 K": 0.52, "150 K": 0.844, "200 K": 1.09, "250 K": 1.28, "300 K": 1.41, "400 K": 1.59, "500 K": 1.7, "600 K": 1.76}, "notes_on_the_results": {"cautions": ["In cell 3, the Bragg reflections are near or over our limit for a glass, so there may be some crystalline order.", "In cell 5, halving or doubling the Gaussian changes the value at 300 K by 13%.", "In every cell, halving or doubling the Gaussian changes the value at 100 K by 19 to 28%."]}}, "minimum_thermal_conductivity": {"method": "Cahill and Pohl's formula, for comparison, with the speeds of sound from Voigt's averages of VASP's r²SCAN+rVV10 elastic constants. For those a learned potential proposed how the ions follow a strain.", "known_error": "For 17 films, the value at 300 K was a median 0.75 of the measured one, and 0.55 to 1.5 for eight in ten. It told them apart no better than one constant does.", "longitudinal_and_transverse_speeds_km_per_s": [9.89, 5.98], "at_300_k_w_per_m_k": 1.5, "at_high_temperature_w_per_m_k": 2.3}, "thermodynamics": {"method": "Our harmonic sums over the same r²SCAN+rVV10 modes of our DFT code, at constant volume.", "known_error": "They weren't checked against measurements. They leave out anharmonicity, expansion, the glass transition and the configurational entropy.", "heat_capacity_j_per_g_k": {"100 K": 0.161, "150 K": 0.32, "200 K": 0.47, "250 K": 0.6, "300 K": 0.709, "400 K": 0.867, "500 K": 0.968, "600 K": 1.03}, "vibrational_entropy_at_300_k_j_per_k_and_mole_of_atoms": 10.5, "zero_point_energy_mev_per_atom": 105.0}, "vibrations": {"method": "Our sums over the same harmonic r²SCAN+rVV10 modes and Allen–Feldman diffusivities of our DFT code, with the cells pooled. A participation ratio is 1 where all atoms share a mode's energy equally.", "known_error": "They weren't checked against measurements. In four cells of various glasses, VASP's wavenumbers agreed within about 5 cm⁻¹ (root mean square). So small a cell describes the lowest band poorly, and overstates a localised mode's participation ratio.", "columns": ["per cent of the modes", "their mean diffusivity in mm²/s", "per cent of the conductivity at 300 K", "their mean participation ratio at Γ", "per cent of the infrared intensity at Γ, by the Born charges of every cell"], "by_wavenumber_per_cm": {"0 to 100": [0.7, 4.285, 7.1, 0.07, 0.3], "100 to 200": [6.5, 1.342, 20.2, 0.48, 0.5], "200 to 300": [12.2, 0.861, 22.6, 0.51, 1.0], "300 to 400": [14.6, 0.744, 21.0, 0.5, 2.4], "400 to 500": [13.0, 0.599, 13.2, 0.48, 7.0], "500 to 600": [9.9, 0.514, 7.2, 0.45, 7.1], "600 to 700": [10.0, 0.329, 3.8, 0.37, 10.9], "700 to 800": [9.4, 0.194, 1.7, 0.24, 24.3], "800 to 900": [10.2, 0.232, 1.7, 0.24, 27.3], "900 to 1000": [7.7, 0.269, 1.1, 0.23, 13.8], "1000 to 1100": [4.4, 0.227, 0.4, 0.13, 3.7], "1100 to 1200": [1.3, 0.06, 0.0, 0.04, 1.0], "1200 to 1300": [0.1, 0.034, 0.0, 0.02, 0.4], "1300 to 1400": [0.1, 0.027, 0.0, 0.01, 0.3]}}, "dielectric_response": {"method": "Perturbation theory in r²SCAN+rVV10 by our DFT code, on a shifted 2×2×2 mesh, with the ions' part from the harmonic modes at Γ. One soft mode can dominate that part in a cell, so these are medians over every cell.", "known_error": "These weren't checked against measurements, and defect levels in a quenched cell's gap can inflate them. In 16 cells the electronic constant was a median 7% above that of a method in VASP, and the static one 11%.", "electronic_dielectric_constant": 4.57, "static_dielectric_constant": 9.15, "mean_born_charges_e": {"N": -2.55, "Si": 3.12}}, "notes_on_the_results": {"remarks": ["1 of the 6 melts ended with crystallites or stacked layers, and is left out."]}, "run_times": ["r²SCAN+rVV10 relaxation, perturbation theory with a field and Allen–Feldman sums in our DFT code, 5 runs (98 to 102 atoms): 468 to 667 s each on 16 vCPUs (AMD EPYC)."]}